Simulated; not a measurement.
{"formula": "CuV4Se8", "space_group": "F-43m", "property": "plasma frequency and Fermi velocity", "method": {"name": "r²SCAN", "program": "The DFT code and BoltzTraP2 26.3.1", "known_error": "In our tests on 28 metals, its plasma frequencies missed the measured ones by 13% in the median and were mostly too high, most of all in the magnets Fe and FeSn, at 1.7 and 2.6 times the measured."}, "notes": ["BoltzTraP2 interpolated the bands from 35 irreducible k-points. The sums over the Fermi surface are at 300 K, without spin–orbit coupling. The plasma frequency is Drude's, unscreened. All electrons are taken to have one mean free path λ, which isn't calculated. Correlations that make electrons heavier are left out.", "These are the figures of the magnetic order that is given, and can change much with that order.", "The remaining notes are on the crystal's structure and ground state.", "Without a U, r²SCAN can turn an insulating sulfide or selenide with moments into a metal, as r²SCAN did GaV₄S₈ in our tests, though most such metals had no gap in HSE06 either.", "r²SCAN can give a metal moments that are too large, or that the real one lacks, and can choose the wrong order."], "values": {"plasma_frequency_eV": 1.91, "rms_fermi_velocity_1e5_m_per_s": 2.16, "resistivity_times_mean_free_path_1e-16_ohm_m2": 36.0, "spin_polarisation_of_current_percent": -45}, "structure": {"cell": {"a": 10.181}, "sites": [["Cu", "4a", 0, 0, 0], ["V", "16e", 0.3892, 0.3892, 0.3892], ["Se", "16e", 0.1342, 0.1342, 0.1342], ["Se", "16e", 0.6285, 0.6285, 0.6285]], "relaxed_in": "r²SCAN", "starting_structure": "a calculated one from the Alexandria database"}, "ground_state": {"method": "r²SCAN", "program": "dft", "energy_above_hull_meV_per_atom": 9, "magnetic_order": "ferromagnetic"}, "notes_on_the_results": {"notes": ["The mean plasma frequency is 1.00 eV for the majority spin and 1.63 eV for the minority spin, which add in squares. In these sums the two spins have 0.47 and 0.14 states per eV and atom, with root-mean-square velocities of 1.28 and 3.84 × 10⁵ m/s. With one relaxation time, the current's spin polarisation is 45%, in favour of the minority spin."]}, "run_times": {"this_property": ["r²SCAN single point with band energies, 3 runs (13 atoms, 8×8×8 k-mesh, spin-polarised): from 23 s (bands at 20 k-points) to 2.0 min (bands at 320 k-points) on 16 vCPUs (AMD EPYC), summing to 2.8 min.", "BoltzTraP2, band interpolation and Boltzmann transport, 2 runs (13 atoms, 9 bands): 4 s (20 irreducible k-points) and 4 s (35 irreducible k-points) on 4 vCPUs (AMD EPYC).", "Together these used 45 vCPU-minutes."]}}